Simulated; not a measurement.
{"formula": "Fe2Co5Ni", "space_group": "I4/mmm", "property": "magnetocrystalline anisotropy and orbital moments", "method": {"name": "r²SCAN with spin–orbit coupling, in the projected form, by second variation, summed by tetrahedra, without the spins' canting", "program": "dft", "known_error": "On 20 ferromagnetic metals in our tests, given their measured structures and orders, it had the measured easy direction for 16 and the anisotropy constant within a factor of two for 10, but another order can reverse its sign. r²SCAN has no unique form for spins that can tilt. On 60 random magnets with small cells, in the DFT code but with smearing, older PAW data and coarser k-meshes, the spin–orbit part in its multicollinear form, which we trust less, differed from the projected form's by a median of 21%, and had the other sign for 6."}, "notes": ["The anisotropy is for 0 K, and includes the dipolar energy. We haven't tested the orbital moments against measurements.", "An element's sites are numbered as they come in the structure.", "The remaining notes are on the crystal's structure and ground state.", "r²SCAN puts the magnetic metals Cr, Fe and Co too low in energy beside many of their compounds, so one that has been made can seem unstable, most of all where that element is among its competing phases.", "r²SCAN can give a metal moments that are too large, or that the real one lacks, and can choose the wrong order."], "structure": {"cell": {"a": 4.98, "c": 7.103}, "sites": [["Fe", "4c", 0, 0.5, 0], ["Co", "2a", 0, 0, 0], ["Co", "8f", 0.25, 0.25, 0.25], ["Ni", "2b", 0, 0, 0.5]], "relaxed_in": "r²SCAN", "starting_structure": "a calculated one from the Alexandria database"}, "values": {"anisotropy_constant_MJ_per_m3": -0.64, "anisotropy_energy_meV_per_magnetic_atom": -0.044, "easy_plane_at_right_angles_to": "c", "direction_is_clear_of_the_k_point_error": true, "field_that_turns_it_out_of_the_plane_T": 0.79, "spin_magnetisation_T": 2.03, "orbital_moments_μB": {"spins along c": {"Fe": 0.051, "Co1": 0.076, "Co2": 0.076, "Ni": 0.041}, "spins along a": {"Fe": 0.054, "Co1": 0.084, "Co2": 0.076, "Ni": 0.04}}}, "ground_state": {"method": "r²SCAN", "program": "dft", "energy_above_hull_meV_per_atom": 87, "magnetic_order": "ferromagnetic"}, "notes_on_the_results": {"notes": ["Spin–orbit coupling is added to the collinear state by second variation. In r²SCAN the spin moments within atomic spheres are Fe 2.96, Co1 1.89, Co2 1.93, Ni 0.73 μB. The magnetic atoms are taken to be those of Fe, Co1, Co2 and Ni.", "The spins lie in the plane at right angles to c. Along c they cost 0.044 meV per magnetic atom more, so K = −0.64 MJ/m³, to within about 0.02 from the k-points and how they are summed.", "In meV per magnetic atom, the energy along a less that along c is made of −0.047 from spin–orbit coupling in second variation with smearing, +0.000 from removing the smearing and +0.002 from the dipolar fields between the atoms (without a sample's shape). Half the change in each element's spin–orbit energy is Fe −0.011, Co −0.031, Ni −0.005. That splits what two elements cause together equally between them, and would add up to the first part if second order were exact.", "Orbital moments are means over a site's atoms, projected on orthogonalised (Löwdin) atomic orbitals, in second variation, and positive where parallel to the atom's spin.", "As a magnet it has no easy axis, and so no magnetic hardness.", "The dipolar part is summed over the spin density of the run without spin–orbit coupling. It leaves out each atom's field on itself, taking an atom to be all the points that lie nearest to it.", "In its projected form, r²SCAN sees the spin density only along the direction that is being tested, so a tilt of the spins away from that direction has no exchange field. Symmetry lets the spins cant when they lie along some of these directions. The projected form leaves out the energy of that canting, which can exceed the whole anisotropy, and reverse its sign.", "The finest k-mesh has 3,456 points. The directions' energies are summed on it by tetrahedra, which have no smearing but converge more slowly with the k-mesh. The density, the spin and orbital moments and the elements' shares have a Gaussian smearing of 0.1 eV. The PAW data and the cutoff, of 561 eV, are the defaults of the DFT code."]}, "run_times": {"this_property": ["r²SCAN single point (8 atoms, 432 k-points, spin-polarised): 14 s on 4 vCPUs (Intel Xeon).", "NumPy and SciPy, dipolar sum over the spin density: 3 s on 4 vCPUs (Intel Xeon).", "r²SCAN single point with force-theorem magnetic anisotropy, continued from the converged state (8 atoms, 432 k-points, 3,456-point k-mesh for the non-self-consistent bands, spin-polarised): 2.3 min on 4 vCPUs (Intel Xeon).", "Together these used 10 vCPU-minutes."]}}